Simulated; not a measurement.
{"formula": "SrAl2As2", "space_group": "R-3m", "property": "large polarons", "method": {"name": "r²SCAN+rVV10, by Fröhlich's model and Feynman's solution of it, from the band masses, the Born charges and the vibrations at Γ, with the response to a field in r²SCAN", "program": "dft", "known_error": "In our tests on six simple semiconductors and halides, the electrons' coupling lay within 20% of the value that follows from measurements in five (listed by Devreese, arXiv:cond-mat/0004497) and was half of it in CuCl (whose measured phonon we took from memory), and holes, edges of d or f bands and compounds of Pb, Bi or Po weren't tested."}, "notes": ["Spin–orbit coupling is left out. Where an edge is made of the levels of As, other than s levels, it can change that carrier's mass severalfold, and the other values change with the mass.", "Masses are in electron masses, at the polar phonons' energy from each band edge, and α is the Fröhlich coupling. The model leaves out short-range forces, which can trap a carrier whatever its α.", "Here k is in the reciprocal vectors of the cell that is given."], "caution": "Some of these results are doubtful; see the notes after them.", "structure": {"cell": {"a": 4.035, "c": 26.136}, "sites": [["Sr", "3a", 0, 0, 0], ["Al", "6c", 0, 0, 0.4511], ["As", "6c", 0, 0, 0.2538]], "relaxed_in": "r²SCAN+rVV10", "starting_structure": "a calculated one from the Alexandria database"}, "values": {"electron_frohlich_coupling": 0.463, "electron_polaron_binding_meV": 14, "electron_polaron_mass_m_e": 0.37, "hole_frohlich_coupling": 0.314, "hole_polaron_binding_meV": 9.6, "hole_polaron_mass_m_e": 0.19, "mean_longitudinal_polar_phonon_meV": 30}, "ground_state": {"method": "r²SCAN+rVV10", "program": "dft", "energy_above_hull_meV_per_atom": 47, "magnetic_order": "none"}, "notes_on_the_results": {"notes": ["ε∞ is 9.81 and ε₀ is 14.1, and 1/ε∞ − 1/ε₀, as a mean over directions, is 0.0310. The longitudinal polar modes that screen most lie between 15 and 40 meV.", "Electrons, at the zone-boundary point k = (0, 0.5, 1): the conductivity mass is 0.33, and α uses ⟨√m⟩² = 0.47. Summed over the polar modes, α is 0.46, and with a mean phonon of 29 meV the length √(ħ/2mω) is 16.6 Å. The polaron is bound by 13.7 meV, and its mass is 0.37. With the band's anisotropy, the coupling is taken to add to the polaron's mass as α = 0.65 would in a round band. By direction and band, the masses run from about 0.13 to 1.5 or more, so one mass stands for them only roughly.", "Holes, at the zone-boundary point k = (0, 0, 1.5): the conductivity mass is 0.18, and α uses ⟨√m⟩² = 0.22. Summed over the polar modes, α is 0.31, and with a mean phonon of 30 meV the length √(ħ/2mω) is 23.7 Å. The polaron is bound by 9.6 meV, and its mass is 0.19. With the band's anisotropy, the coupling is taken to add to the polaron's mass as α = 0.41 would in a round band. By direction and band, the masses run from about 0.080 to 0.45 or more, so one mass stands for them only roughly.", "With so narrow a calculated gap, ε∞ and a light band's mass can be far off, and the polarons' values with them.", "The remaining notes are on the crystal's structure and ground state.", "Another structure of this formula, one built by analogy with a form of SrGa₂As₂, in space group P2/m, lies 7 meV per atom below the crystal.", "In r²SCAN+rVV10, a gap as narrow as this crystal's is often half the real one, or less."]}, "run_times": {"this_property": ["r²SCAN+rVV10 finite-difference Γ-point phonons with their ground state (5 atoms, 242 k-points): 18 s on 16 vCPUs (Intel Xeon).", "r²SCAN DFPT permittivity and Born charges with their ground state (5 atoms, 242 k-points, 1,323-point k-mesh for the density and further k-points of its own for the field's response): 54 s on 16 vCPUs (Intel Xeon).", "r²SCAN+rVV10 single point with band energies, 2 runs (5 atoms, 242 k-points): 13 s (bands at 56 k-points) and 17 s (bands at 98 k-points) on 4 vCPUs (Intel Xeon).", "Together these used 21 vCPU-minutes."]}}